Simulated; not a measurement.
{"formula": "Ba4Se3S", "space_group": "R-3m", "property": "refractive index and optical absorption", "method": {"name": "r²SCAN+rVV10 by independent particles, moved to HSE06's gap, without excitons, local fields, phonons or spin–orbit coupling", "program": "dft", "known_error": "In our tests on 54 crystals with direct gaps over 1.2 eV, it missed the refractive index measured below the gap by 3% on average, while Abbe numbers were about a quarter too high, and absorption near the edge was often only half the measured."}, "notes": ["The onsets share the error of HSE06's gap. In our tests on 150 semiconductors to which it gave 1 to 4 eV, HSE06 missed the measured gap by 0.3 eV on average, and was up to about 1 eV too narrow in ionic ones.", "Coordinates of k are in the reciprocal axes of the conventional cell.", "The remaining notes are on the crystal's structure and ground state.", "The gap in r²SCAN+rVV10 is typically 20 to 30% too narrow, by our tests."], "caution": "Some of these results are doubtful; see the notes after them.", "values": {"refractive_index_at_long_wavelengths": 2.17, "electronic_permittivity": 4.69, "refractive_index_at_589_nm": 2.29, "birefringence_at_long_wavelengths": 0.001, "birefringence_at_589_nm": 0.001, "abbe_number": 11, "onset_of_direct_absorption_at_1_per_μm_eV": 3.06, "onset_above_band_gap_eV": 0.22, "onset_of_direct_absorption_at_10_per_μm_eV": 3.33, "direct_absorption_at_589_nm_per_μm": 0, "efficiency_of_an_ideal_solar_cell_0.5_μm_thick_by_direct_absorption_percent": 3.5}, "structure": {"cell": {"a": 4.633, "c": 45.418}, "sites": [["Ba", "6c", 0, 0, 0.127], ["Ba", "6c", 0, 0, 0.3757], ["Se", "3a", 0, 0, 0], ["Se", "6c", 0, 0, 0.2487], ["S", "3b", 0, 0, 0.5]], "relaxed_in": "r²SCAN+rVV10", "starting_structure": "a guess, made by putting other elements into another crystal's structure, and relaxing or resizing it with learned potentials"}, "ground_state": {"method": "r²SCAN+rVV10", "program": "dft", "energy_above_hull_meV_per_atom": 3, "magnetic_order": "none"}, "notes_on_the_results": {"notes": ["Every transition is moved up by 0.55 eV, which makes the least direct gap 3.06 eV, as in HSE06. The band gap in HSE06 is 2.84 eV, and without phonons nothing is absorbed between the two.", "The transition across r²SCAN+rVV10's least direct gap, at the zone-boundary point k = (0, 0.5, 1), is allowed: its Kane energy 2|p|²/m is 2.48 eV, as a mean over polarisations. That is summed over the 2 transitions within about 0.03 eV of the lowest.", "The polarisations' onsets lie close together: their spread, from where one reaches 1 per μm to where all do, is 0.02 eV.", "Up to 10 eV, the mean ε₂, smoothed, has peaks of 7.3 at 6.7 eV and 7.4 at 7.5 eV.", "Sunlight (AM1.5G) offers 2.8 mA/cm² above the band gap of 2.84 eV, of which a film 500 nm thick on a mirror, with no reflection at its front, absorbs 1.5 by direct transitions. With only the radiative loss of a perfect absorber with that gap, a film's efficiency would be 3.5%.", "Spin–orbit coupling, which is left out, narrows the least direct gap by 0.15 eV, and may move the onsets by as much."]}, "run_times": {"this_property": ["HSE06 single point with band energies (8 atoms, 49 k-points, bands at 3 k-points): 19 s on 16 vCPUs (AMD EPYC).", "r²SCAN+rVV10 single point with independent-particle optics, 2 runs (8 atoms, 100 k-points): 26 s (1 k-point for the optics, 40 empty bands) and 4.7 min (69 empty bands) on 4 vCPUs (AMD EPYC).", "Together these used 26 vCPU-minutes."]}}